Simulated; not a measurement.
{"formula": "BaSnO3", "space_group": "Pm-3m", "property": "point defect", "of": {"defect": "Dy on Ba's site"}, "method": {"name": "r²SCAN supercell at one k-point, searched from several starting structures in PBEsol, corrected for its size, and set against HSE06's band edges, with the energies of the states that are stable or nearly so from a larger supercell of 130 atoms, with the 4f electrons of Dy held in the core, as many as Dy³⁺ has", "program": "VASP 6.6.1, with our DFT code for the band edges and the permittivity, and pydefect 0.10.1 for the correction", "known_error": "This sort of defect wasn't checked systematically, but donors' levels deeper than 0.1 eV were 0.4 eV from measured ones on average, and anion vacancies' 0.6 eV; any level at which the 4f shell of Dy gains or loses an electron is missing, and so is any charge that needs one; formation energies were 0.5 eV off for Schottky and Frenkel pairs, nearly all in halides, and a like calculation of neutral oxygen vacancies was 0.8 eV off; those tests had no larger supercell."}, "notes": ["Charges from +1 to −1 were calculated, in a supercell of 60 atoms whose images lie 10.1 Å apart. There, at one mean-value k-point, away from Γ, VASP relaxed eight defect structures with PBEsol, and then, with r²SCAN, the best at each charge that the defect held. A relaxation stops, often at its first step in the second functional, once it is predicted to gain under 4 meV more in the first or 8 meV in the second, and that gain is counted. One that runs out of steps may have up to 50 meV left. The size correction (after Kumagai and Oba) uses a static permittivity of 18.3.", "Places off the site weren't searched at a charge of +1, and so small an ion may lie lower at one. Only the nearest neighbours are listed, so longer bonds may be left out. HSE06 often makes so wide a gap too narrow, by a few tenths of an eV or, in the widest, by over 2 eV, so levels may lie further from one edge or both than is given, and one just inside the true gap may be missed. The edges' error also passes into the formation energies of charged states, and of those with a shallow or localised carrier.", "The remaining notes are on the crystal's structure and ground state.", "The gap of an oxide of Zn, Cd, In or tetravalent Sn in r²SCAN is often half the real one."], "caution": "Some of these results are doubtful; see the notes after them.", "values": {"host_band_gap_eV": 2.51, "stable_charges": [1, 0], "further_charges_may_be_stable": true, "transition_levels": [{"charges": "+1/0", "above_valence_band_eV": 2.5, "below_conduction_band_eV": 0.01, "kind": "shallow donor"}], "formation_energy_with_fermi_level_at_valence_band_top_eV": {"+1": -1.36, "0": 1.15}, "formation_energy_with_fermi_level_in_mid_gap_eV": -0.1, "growth_for_these_energies": {"favours_the_defect": "most", "chemical_potentials_from_elements_at_0_K_eV": {"Dy": -5.28, "Ba": -3.32}, "in_equilibrium_with": ["elemental Sn", "solid Dy₂O₃ from the Materials Project", "solid Dy₂Sn₂O₇ from the Materials Project"]}}, "structure": {"cell": {"a": 4.131}, "sites": [["Ba", "1a", 0, 0, 0], ["Sn", "1b", 0.5, 0.5, 0.5], ["O", "3c", 0, 0.5, 0.5]], "relaxed_in": "r²SCAN", "starting_structure": "a measured one from the Crystallography Open Database"}, "ground_state": {"method": "r²SCAN", "program": "our DFT code", "energy_above_hull_meV_per_atom": 0, "magnetic_order": "none"}, "notes_on_the_results": {"notes": ["Aligned by the mean electrostatic potential, HSE06's valence-band top lies 0.83 eV below r²SCAN's, and its conduction-band bottom 0.12 eV above r²SCAN's, whose gap is 1.56 eV with the supercell's settings. These values leave out spin–orbit coupling, which hardly changes the ground state's gap. Unless it is said below, a deep level stays put while those edges move, so its depth changes by that edge's shift.", "With r²SCAN, VASP also relaxed the states that are stable or nearly so in a larger supercell, of 130 atoms whose images lie 13.1 Å apart, and corrected them likewise. That changed their energies by −0.01 eV at +1. The results include those changes, while the structures and any other state's energy are the first cell's. Counting from the valence-band top, the first cell alone gave (+1/0) shallow, under 0.01 eV from the conduction-band bottom by a hydrogen-like model.", "The level (+1/0) is shallow: no deeper state of its electron was found by a search that began in PBEsol, and a hydrogen-like model with a calculated band mass of 0.2 free-electron masses binds it by under 0.01 eV.", "At a charge of +1, it has 9 O at 2.41 to 3.05 Å, where Ba had 12 O at 2.92 Å (of which 3 O are now 3.23 to 3.32 Å away), and lies 0.3 Å off the site.", "The 4f electrons of Dy are held in the core, so any band edge, level or trapping that they would bring is left out. At a charge of −1 the extra electrons spread widely from each of the search's usual starting structures that settled in PBEsol, whose conduction band lies too low. So three distorted starting structures were relaxed again at a k-point where that band lies 1.35 eV higher. None gave a settled structure with those electrons localised in the gap. A DX centre isn't ruled out.", "O₂ is taken as no richer than at 1000 K and 1 bar, and all else is at 0 K. With the Fermi level less than 1.36 eV above the valence-band top its energy is below zero, so it would form until it had pushed the Fermi level back."]}, "run_times": {"this_property": ["Our DFT code, r²SCAN single point (5 atoms, 128 k-points): 4 s on 4 vCPUs (AMD EPYC).", "Our DFT code, HSE06 single point (5 atoms, 128 k-points): 8 s on 16 vCPUs (AMD EPYC).", "Our DFT code, r²SCAN single point with band energies (5 atoms, 256 k-points, bands at 4 k-points): 4 s on 4 vCPUs (AMD EPYC).", "Our DFT code, r²SCAN DFPT Γ-point phonons, permittivity and Born charges with their ground state (5 atoms, 256 k-points, further k-points of its own for the field's response): 19 s on 4 vCPUs (AMD EPYC).", "pydefect, finite-size charge corrections, 8 runs: 2 to 3 s each on 4 vCPUs (AMD EPYC), summing to 20 s.", "Its runs, timed or not, include those on the perfect crystal, and any on an element, but not those behind its hull of competing phases."]}}